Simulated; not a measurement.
{"formula": "Ru2CrSi", "space_group": "P4/mmm", "property": "altermagnetism and spin splitting", "method": {"name": "r²SCAN", "program": "dft", "known_error": "Its classing of a given order agreed with a second analysis for all 137 antiferromagnets in our tests, so it is as sure as the calculated order and structure."}, "notes": ["The remaining notes are on the crystal's structure and ground state.", "r²SCAN puts the magnetic metals Cr, Fe and Co too low in energy beside many of their compounds, so one that has been made can seem unstable, most of all where that element is among its competing phases.", "r²SCAN can give a metal moments that are too large, or that the real one lacks, and can choose the wrong order."], "structure": {"cell": {"a": 4.164, "c": 2.951}, "sites": [["Ru", "2e", 0, 0.5, 0.5], ["Cr", "1a", 0, 0, 0], ["Si", "1c", 0.5, 0.5, 0]], "relaxed_in": "r²SCAN", "starting_structure": "a calculated one from the Open Quantum Materials Database"}, "values": {"is_altermagnet": false, "largest_spin_moment_within_a_sphere_μB": 2.49}, "ground_state": {"method": "r²SCAN", "program": "dft", "energy_above_hull_meV_per_atom": 103, "magnetic_order": "antiferromagnetic"}, "notes_on_the_results": {"notes": ["In the calculated order, spins are opposed in all of the Cr–Cr pairs at 2.95 Å and in all at 4.16 Å. The real crystal's pattern can be another.", "It isn't an altermagnet, since a translation takes one spin's atoms to the other's, which makes the two spins' bands the same at every k-point. None of the orders that were searched is one.", "The remaining notes are on the crystal's structure and ground state.", "The crystal lies 103 meV per atom above another structure of this formula, one from the Materials Project in space group Fm-3m."]}}